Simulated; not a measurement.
{"material": "amorphous SiO₂/largely crystalline HfO₂ with an oxide layer of Sr, at 10.9×10¹⁴ cations/cm²", "family": "thinner and thicker dipole layers between amorphous silica and largely crystalline hafnia", "design": {"dopant": "Sr", "codopant": null, "share": 50, "cations": 12}, "added_cations_1e14_per_cm2": {"Sr": 10.88}, "method": "Learned potentials made this structure. NEP89 quenched the two films, and PET-MAD relaxed them, and then, with every mass set to 25 u, melted the middle of the stack at 5000 K, held it at 3200 K for 4.5 ps, cooled it to 1400 K in 9 ps and then to 100 K, and relaxed it. r²SCAN at 500 eV (PAW, Γ point, dipole correction) then relaxed it for up to 12 steps, towards 0.12 eV/Å. Atoms tagged 0 stayed where the potentials put them, and those tagged 2 moved as one body. The undoped stacks' and crystalline oxides' values were calculated beforehand in the DFT code, with the same PAW files. A threshold shift is the vacuum step of a blank, which is the same stack with a layer of HfO₂, less this stack's. The blank's layer has as many cations as this one. What HSE06 adds to the blank is taken from a blank with eight. No cell was tested for whether bonds still join the silica to the hafnia.", "check_against_measurements": "At this dose the method failed its check. With La, Al and Y, mean shifts from the blank were 0.37 V off, where predicting no shift gives 0.29, though the three came out in the measured order. From the stack with no layer, which wasn't the check's zero, they were 0.20 V off. The measured values were interpolated or scaled from other doses, and the other elements and quantities are unchecked at this one. Measured with Sr alone, in other stacks: the most negative of five caps of unknown dose (Kirsch et al., Applied Physics Letters, 2008), whose shifts were 0.25 to 0.6 V in size (Sivasubramani et al., VLSI Symposium 2007).", "limits": "There is no silicon channel, gate metal or fixed charge, and the layer was put at the interface by hand. The potentials have no explicit long-range electrostatics. PET-MAD's energies favour large dipoles more than r²SCAN's do, so it probably exaggerates differences between layers. The slab's free faces can set its gap. The melt's height is fixed by an assumed volume for each oxide, which the added thickness mostly repeats.", "note": "This is one small glass. Its step scatters from glass to glass by 0.6 to 1.2 V, depending on the layer, so only the mean of many is a prediction. A state's shares are as the DFT code divides it among the atoms, and another division would give other shares.", "zero_of_the_shifts": "The blank only adds HfO₂ to HfO₂, which should shift nothing, yet its vacuum step lies 0.41 ± 0.05 V from that of the stack with no layer, for an unknown cause. So the zero of these shifts is unsure by about that much, and those from the blank were mostly more negative than the measured ones.", "threshold_shift_of_all_cells_V": {"mean": -1.608, "standard_error": 0.092, "cells": 128, "mean_from_the_stack_with_no_layer": -1.198}, "r2SCAN": {"vacuum_step_hafnia_less_silica_eV": -1.075, "slab_gap_eV": 3.73, "highest_filled_state_shares": {"O": 0.95, "Si": 0.02, "Hf": 0.01, "Sr": 0.03}, "lowest_empty_state_shares": {"O": 0.39, "Si": 0.0, "Hf": 0.6, "Sr": 0.0}, "threshold_shift_V": -0.363, "largest_force_left_eV_per_angstrom": 0.093, "dopants": {"Sr": {"effective_coordination_number": 5.3, "oxygen_bond_angstrom": 2.522, "share_of_its_oxygens_on_Si": 0.63, "share_of_its_oxygens_on_Hf": 0.49}}, "Si_O_Si_bridges": 37, "oxygens_on_one_Si": 21, "O_O_bonds": 0}, "structure_from_the_learned_potentials": {"cell_angstrom": [10.5, 10.5, 31.0], "elements": "O Si Si O O Si Si O O Si O O O O O O Si Si O O O O O Si O O O O O Si O O Si Si Si O O O O O Si O Si O O Si O Si O O O O O O Si Si Si O Si O Si O O O O O Si Si Si O O O O O Hf O O O O O Hf O Hf O Hf O O O O Hf O O O O O Hf O Hf Hf O Hf O O Hf Hf O O O O Hf O O Hf O O Hf Hf O Hf Hf O Hf Hf O O O Hf O O O O Hf O Hf O O Hf Hf O O O O O O O O O Sr O Sr O O Sr Sr Sr Sr Sr O O O Sr O Sr O O Sr Sr Sr", "tags": "100010010110110111110011000011111010011100101100100110011100101100100111222212212121221211222221122221211212112212211212111111212112211222111111111111111111111111111111", "positions_angstrom": [[9.952, 4.237, 11.078], [0.858, 0.258, 6.873], [0.683, 7.931, 6.525], [0.767, 7.976, 8.155], [5.333, 3.974, 15.642], [5.648, 7.048, 6.78], [1.409, 3.101, 6.938], [2.283, 8.0, 14.649], [6.904, 7.275, 5.727], [1.247, 0.932, 13.338], [0.587, 8.546, 12.725], [8.52, 2.298, 8.4], [10.209, 4.954, 14.591], [2.682, 4.575, 10.559], [2.857, 6.079, 8.245], [1.069, 10.327, 14.595], [3.586, 7.497, 13.677], [6.546, 3.733, 14.572], [10.101, 6.831, 11.179], [2.056, 8.837, 10.317], [10.346, 3.455, 6.68], [1.143, 9.414, 5.991], [10.45, 1.074, 12.426], [9.879, 8.401, 11.615], [4.306, 6.373, 6.124], [8.108, 4.556, 7.179], [7.948, 8.412, 7.812], [8.141, 2.042, 5.927], [8.513, 8.647, 12.367], [7.346, 2.408, 9.642], [3.001, 1.693, 17.934], [3.69, 8.446, 12.338], [5.58, 0.272, 10.504], [8.178, 8.204, 6.191], [5.252, 1.392, 13.291], [1.36, 10.481, 8.396], [1.685, 6.778, 5.997], [4.215, 2.518, 12.842], [6.426, 9.543, 9.816], [3.251, 5.952, 13.319], [8.206, 0.493, 6.481], [6.148, 6.028, 7.928], [2.502, 3.217, 18.218], [6.993, 0.261, 7.576], [4.82, 7.599, 14.686], [0.844, 8.72, 14.328], [1.627, 2.932, 8.525], [8.802, 3.104, 7.004], [10.102, 9.347, 10.234], [5.395, 8.51, 7.509], [6.852, 3.969, 9.43], [8.135, 1.9, 10.897], [4.041, 10.352, 10.415], [9.749, 0.4, 6.995], [2.838, 5.842, 6.651], [2.023, 4.858, 9.171], [9.839, 5.552, 10.2], [2.367, 0.243, 12.324], [6.639, 9.308, 8.244], [1.596, 1.596, 6.305], [8.224, 1.974, 16.336], [2.412, 4.269, 6.365], [5.908, 0.436, 12.087], [5.897, 1.62, 9.641], [9.667, 7.594, 6.002], [8.064, 9.692, 5.486], [3.006, 9.582, 11.411], [0.899, 9.18, 9.246], [7.376, 5.182, 8.496], [8.464, 5.95, 9.401], [3.732, 4.221, 18.647], [0.509, 5.407, 9.051], [4.624, 6.684, 23.702], [4.294, 8.434, 25.513], [3.145, 10.184, 25.087], [7.102, 4.934, 25.467], [1.006, 8.448, 21.787], [9.547, 8.437, 25.51], [7.145, 10.188, 23.508], [8.705, 6.9, 19.677], [0.481, 1.434, 23.981], [2.007, 3.788, 16.763], [5.738, 4.934, 23.989], [8.539, 8.36, 21.736], [3.148, 3.184, 25.085], [1.85, 4.94, 25.463], [8.962, 3.221, 20.224], [7.151, 6.678, 23.506], [8.878, 10.349, 20.35], [7.243, 10.024, 21.348], [4.621, 3.184, 23.694], [4.62, 10.187, 23.703], [9.872, 6.688, 23.698], [1.849, 1.434, 25.453], [9.546, 4.94, 25.514], [9.99, 8.633, 20.196], [0.699, 6.684, 19.862], [8.401, 6.685, 25.091], [5.736, 1.436, 23.992], [9.544, 1.43, 25.509], [8.399, 3.185, 25.096], [3.521, 9.687, 20.142], [1.896, 3.188, 23.501], [1.846, 3.093, 21.392], [0.055, 4.29, 16.342], [7.151, 3.185, 23.509], [7.852, 7.001, 16.337], [9.872, 3.188, 23.705], [0.935, 10.196, 19.804], [9.774, 5.147, 19.99], [9.865, 10.184, 23.692], [7.105, 8.434, 25.459], [1.933, 6.522, 21.385], [1.896, 10.182, 23.5], [1.9, 6.684, 23.501], [7.338, 3.376, 21.352], [7.322, 6.808, 21.327], [4.29, 1.439, 25.513], [4.869, 8.35, 19.559], [3.148, 6.683, 25.089], [10.109, 8.808, 18.146], [2.113, 10.437, 21.338], [4.673, 5.079, 20.281], [8.447, 5.171, 21.567], [3.202, 1.697, 21.081], [1.631, 2.346, 13.969], [0.486, 4.938, 23.986], [6.497, 1.454, 21.657], [1.852, 8.436, 25.458], [0.611, 4.887, 21.753], [6.278, 9.785, 19.576], [8.399, 10.184, 25.089], [7.102, 1.439, 25.468], [9.677, 7.222, 17.068], [5.908, 8.376, 21.799], [4.292, 4.93, 25.508], [0.485, 8.438, 23.983], [5.734, 8.436, 23.989], [5.94, 5.012, 21.91], [1.298, 3.33, 19.357], [6.094, 3.643, 19.805], [9.394, 5.021, 17.912], [0.712, 1.475, 21.885], [3.13, 4.706, 21.502], [4.855, 0.472, 14.552], [7.984, 0.62, 15.52], [6.564, 2.305, 13.733], [8.276, 0.573, 13.05], [7.876, 3.462, 15.547], [10.437, 1.947, 10.241], [7.418, 2.061, 17.738], [6.692, 4.918, 13.511], [8.407, 6.541, 13.909], [1.255, 4.49, 12.797], [2.117, 9.693, 17.801], [6.126, 9.181, 15.903], [6.951, 4.679, 17.578], [4.26, 8.337, 17.688], [0.886, 6.2, 16.784], [3.555, 6.891, 20.305], [5.126, 1.448, 19.341], [6.013, 6.532, 19.659], [4.799, 4.609, 11.872], [9.834, 2.334, 16.637], [10.162, 8.134, 15.241], [9.785, 1.455, 18.936], [3.308, 6.195, 16.364], [3.501, 2.327, 15.396]]}, "structure_after_r2SCAN": {"cell_angstrom": [10.5, 10.5, 31.0], "elements": "O Si Si O O Si Si O O Si O O O O O O Si Si O O O O O Si O O O O O Si O O Si Si Si O O O O O Si O Si O O Si O Si O O O O O O Si Si Si O Si O Si O O O O O Si Si Si O O O O O Hf O O O O O Hf O Hf O Hf O O O O Hf O O O O O Hf O Hf Hf O Hf O O Hf Hf O O O O Hf O O Hf O O Hf Hf O Hf Hf O Hf Hf O O O Hf O O O O Hf O Hf O O Hf Hf O O O O O O O O O Sr O Sr O O Sr Sr Sr Sr Sr O O O Sr O Sr O O Sr Sr Sr", "tags": "100010010110110111110011000011111010011100101100100110011100101100100111222212212121221211222221122221211212112212211212111111212112211222111111111111111111111111111111", "positions_angstrom": [[9.966, 4.268, 11.044], [0.858, 0.258, 6.873], [0.683, 7.931, 6.525], [0.767, 7.976, 8.155], [5.447, 4.134, 15.445], [5.648, 7.048, 6.78], [1.409, 3.101, 6.938], [2.383, 8.081, 14.52], [6.904, 7.275, 5.727], [1.332, 1.008, 13.232], [0.654, 8.623, 12.645], [8.52, 2.298, 8.4], [10.319, 5.228, 14.482], [2.67, 4.587, 10.526], [2.857, 6.079, 8.245], [1.241, 10.43, 14.516], [3.697, 7.574, 13.563], [6.641, 3.862, 14.37], [10.142, 6.872, 11.132], [2.084, 8.843, 10.28], [10.346, 3.455, 6.68], [1.143, 9.414, 5.991], [10.496, 1.053, 12.375], [9.913, 8.44, 11.587], [4.306, 6.373, 6.124], [8.108, 4.556, 7.179], [7.948, 8.412, 7.812], [8.141, 2.042, 5.927], [8.55, 8.687, 12.344], [7.37, 2.418, 9.644], [3.22, 2.095, 17.735], [3.796, 8.524, 12.231], [5.611, 0.284, 10.468], [8.178, 8.204, 6.191], [5.326, 1.491, 13.189], [1.36, 10.481, 8.396], [1.685, 6.778, 5.997], [4.301, 2.598, 12.681], [6.46, 9.539, 9.817], [3.37, 6.038, 13.187], [8.206, 0.493, 6.481], [6.148, 6.028, 7.928], [2.721, 3.618, 17.99], [6.993, 0.261, 7.576], [4.93, 7.708, 14.573], [0.951, 8.828, 14.235], [1.627, 2.932, 8.525], [8.802, 3.104, 7.004], [10.102, 9.377, 10.208], [5.395, 8.51, 7.509], [6.852, 3.969, 9.43], [8.168, 1.923, 10.894], [4.073, 10.39, 10.303], [9.749, 0.4, 6.995], [2.838, 5.842, 6.651], [2.01, 4.854, 9.139], [9.845, 5.583, 10.171], [2.435, 0.315, 12.206], [6.639, 9.308, 8.244], [1.596, 1.596, 6.305], [8.382, 2.257, 16.193], [2.412, 4.269, 6.365], [5.939, 0.445, 12.046], [5.934, 1.628, 9.613], [9.667, 7.594, 6.002], [8.064, 9.692, 5.486], [3.055, 9.63, 11.318], [0.899, 9.18, 9.246], [7.376, 5.182, 8.496], [8.449, 5.968, 9.402], [3.924, 4.67, 18.387], [0.496, 5.411, 9.003], [4.856, 7.129, 23.455], [4.526, 8.878, 25.266], [3.377, 10.629, 24.84], [7.335, 5.379, 25.219], [1.227, 8.888, 21.541], [9.779, 8.882, 25.263], [7.377, 10.632, 23.26], [8.925, 7.326, 19.394], [0.714, 1.879, 23.733], [2.189, 4.129, 16.523], [5.97, 5.378, 23.741], [8.753, 8.785, 21.479], [3.38, 3.628, 24.837], [2.082, 5.384, 25.216], [9.194, 3.612, 20.079], [7.383, 7.123, 23.258], [9.08, 10.767, 20.088], [7.454, 10.455, 21.091], [4.853, 3.629, 23.446], [4.852, 10.631, 23.455], [10.104, 7.132, 23.45], [2.081, 1.879, 25.206], [9.778, 5.384, 25.266], [10.211, 9.068, 19.959], [0.904, 7.085, 19.637], [8.633, 7.129, 24.843], [5.968, 1.881, 23.744], [9.776, 1.875, 25.261], [8.632, 3.63, 24.848], [3.734, 10.121, 19.905], [2.128, 3.633, 23.253], [2.087, 3.523, 21.154], [0.217, 4.621, 16.224], [7.384, 3.629, 23.261], [7.944, 7.246, 16.253], [10.104, 3.633, 23.457], [1.15, 10.628, 19.564], [9.978, 5.542, 19.796], [10.098, 10.629, 23.445], [7.337, 8.878, 25.211], [2.142, 6.955, 21.143], [2.128, 10.626, 23.252], [2.132, 7.128, 23.253], [7.534, 3.798, 21.117], [7.534, 7.245, 21.063], [4.522, 1.883, 25.265], [5.066, 8.778, 19.337], [3.38, 7.128, 24.841], [10.346, 9.174, 17.924], [2.33, 10.877, 21.091], [4.887, 5.515, 20.045], [8.646, 5.611, 21.324], [3.427, 2.136, 20.822], [1.699, 2.459, 13.776], [0.719, 5.383, 23.738], [6.707, 1.882, 21.411], [2.085, 8.881, 25.21], [0.829, 5.311, 21.524], [6.498, 10.19, 19.319], [8.631, 10.628, 24.842], [7.334, 1.883, 25.22], [9.771, 7.518, 17.008], [6.122, 8.81, 21.551], [4.524, 5.375, 25.26], [0.718, 8.882, 23.735], [5.966, 8.88, 23.741], [6.147, 5.46, 21.662], [1.514, 3.756, 19.119], [6.293, 4.067, 19.572], [9.506, 5.315, 17.765], [0.942, 1.916, 21.638], [3.346, 5.146, 21.257], [4.924, 0.641, 14.495], [8.127, 0.863, 15.455], [6.647, 2.404, 13.59], [8.334, 0.622, 13.023], [7.989, 3.675, 15.324], [10.469, 1.974, 10.234], [7.592, 2.416, 17.6], [6.77, 5.019, 13.277], [8.418, 6.676, 13.862], [1.314, 4.644, 12.694], [2.294, 10.089, 17.544], [6.227, 9.377, 15.76], [7.072, 4.984, 17.328], [4.43, 8.74, 17.478], [0.993, 6.502, 16.71], [3.762, 7.324, 20.078], [5.399, 1.855, 19.023], [6.217, 6.964, 19.409], [4.877, 4.693, 11.698], [9.987, 2.658, 16.466], [10.234, 8.32, 15.133], [10.035, 1.886, 18.767], [3.427, 6.488, 16.317], [3.58, 2.576, 15.185]]}, "run_times": ["melt and quench of 2 cells with the learned potential PET-MAD, 64 runs (168 atoms): 3,206 to 5,577 s each on 4 vCPUs (AMD EPYC, Intel Xeon).", "r²SCAN relaxation, 128 runs (168 atoms): 98 to 1,326 s each on 16 vCPUs (AMD EPYC, Intel Xeon).", "HSE06 single point, 4 runs (168 atoms): 426 to 1,154 s each on 16 vCPUs (AMD EPYC, Intel Xeon)."]}